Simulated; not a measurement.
{"formula": "Co13Ga9", "space_group": "C2/m", "property": "Bader charges", "method": {"name": "r²SCAN, with Bader's analysis of the density", "program": "our DFT code", "known_error": "In our tests on over 100 crystals, our DFT code's and VASP's mean charges of an element differed by 0.01 e in the median, and by about 0.3 e at most, in perchlorates, where our DFT code's match a calculation with all the electrons."}, "notes": ["Sites are numbered by element in the order of the structure's list, and are given only where an element's atoms differ by 0.05 e or more.", "A Bader charge is not an oxidation state: in a salt it's usually smaller, and in an alloy it also counts how the atoms share the space.", "Our own script averages the atoms' charges, and gives any maximum of the density on a bond between two like atoms of a non-metal or metalloid to those atoms.", "Electrons between the atoms, as in an electride, count as an atom's unless the density has a maximum there.", "The remaining notes are on the crystal's structure and ground state.", "r²SCAN puts the magnetic metals Cr, Fe and Co too low in energy beside many of their compounds, so one that has been made can seem unstable, most of all where that element is among its competing phases.", "r²SCAN can give a metal moments that are too large, or that the real one lacks, and can choose the wrong order."], "structure": {"cell": {"a": 9.77, "b": 7.942, "c": 8.465, "beta": 125.25}, "sites": [["Co", "2a", 0, 0, 0], ["Co", "4f", 0.25, 0.25, 0.5], ["Co", "4h", 0, 0.2392, 0.5], ["Co", "4i", 0.2455, 0, 0.9891], ["Co", "4i", 0.2472, 0, 0.6705], ["Co", "8j", 0.0061, 0.2545, 0.8349], ["Ga", "2b", 0, 0.5, 0], ["Ga", "4i", 0.023, 0, 0.332], ["Ga", "4i", 0.4794, 0, 0.6407], ["Ga", "8j", 0.2463, 0.2294, 0.1778]], "relaxed_in": "r²SCAN", "starting_structure": "a guess, made by putting other elements into another crystal's structure, and relaxing or resizing it with learned potentials"}, "values": {"mean_charges_e": {"Co": -0.18, "Ga": 0.26}, "charges_of_unlike_sites_e": {"Co1": 0.12, "Co2": 0.14, "Co3": -0.31, "Co4": -0.28, "Co5": -0.24, "Co6": -0.26}, "mean_basin_volumes_Å3": {"Co": 11.9, "Ga": 12.6}}, "ground_state": {"method": "r²SCAN", "program": "our DFT code", "energy_above_hull_meV_per_atom": 46, "magnetic_order": "ferromagnetic"}, "run_times": {"this_property": ["Our DFT code, r²SCAN single point with Bader charges (22 atoms, 360 k-points, spin-polarised): 2.9 min on 16 vCPUs (AMD EPYC)."]}}